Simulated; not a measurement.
{"material": "amorphous Si₆₂B₃₈ oxide", "nominal_atomic_percent": {"B": 13.52, "O": 64.41, "Si": 22.06}, "how_its_cells_were_made": "The learned potential PET-MAD-S 1.6 cooled 6 melts of about 103 atoms (starting temperature 4300 to 4500 K) at 120 K/ps, with its pressure corrected to DFT's, to 45% of their starting temperature, and then to 300 K in a few ps. VASP, in r²SCAN+rVV10 without spin, then relaxed each glass's atoms and volume at 0 K. Springs kept the hot anions from pairing. So fast a quench leaves more disorder than a real glass has, and the composition may really crystallise or unmix.", "caution": "Some of these results are doubtful; see the notes after them.", "cells": 6, "density": {"method": "The volume that VASP's r²SCAN+rVV10 gave after the learned potential's quench.", "known_error": "It was 4% from the measured density (root mean square) in 45 oxide glasses and dense films.", "g_per_cm3": 2.09}, "thermal_conductivity": {"method": "Calculated by the harmonic theory of Allen and Feldman, in r²SCAN+rVV10 without spin, by our plane-wave PAW DFT code. That relaxed each cell's atoms again at its volume, to 0.003 eV/Å, and found its force constants by perturbation theory, at 500 eV and Γ. They were interpolated to 4×4×4 wavevectors, with the long-ranged forces of the Born charges. A mode's diffusivity sums its couplings to the others by the heat flux, and we gave that sum's delta function a Gaussian's standard deviation of 1.6 to 1.7 meV, which is four spacings of the lower half of the modes. The modes have Bose–Einstein statistics, and the structure is frozen at every temperature. Anharmonicity, the long free paths of sound waves, any electrons' heat and a film's interfaces are left out.", "known_error": "It usually reads low, and it failed its check on films. For about 55 bulk oxide glasses at room temperature, it gave a median 0.8 of the measured value, and 0.65 to 1.1 for eight in ten. About a quarter of those were measured as diffusivities, which we multiplied by our own heat capacities. For 19 oxide and nitride films the median was 0.8 too, but that range was 0.5 to 1.6, and it predicted the changes between one laboratory's films no better than assuming none. In–Zn and In–Ga–Zn oxides read 0.45 to 0.75, and no oxide of Hf or Zr could be checked. Other temperatures are nearly unchecked, and the cold values can be much lower still, as Si₃N₄'s was at 100 K.", "numerical_tests": "In tests on three to fourteen oxide cells each, other k-points, a higher cutoff or HSE06 moved the value at 300 K by under 2%. Twice the atoms moved Al₂O₃'s by 2%, and SiO₂'s by −1 ± 8%. VASP's force constants, with our own sum, agreed within 3% in two cells.", "cautions": ["Some of these results are doubtful; see the notes after them."], "at_300_k_w_per_m_k": 0.792, "its_standard_error_over_the_cells": 0.03, "by_cell_at_300_k_w_per_m_k": {"1": 0.887, "2": 0.792, "3": 0.702, "4": 0.814, "5": 0.814, "6": 0.745}, "thermal_diffusivity_at_300_k_mm2_per_s": 0.487, "by_temperature_w_per_m_k": {"100 K": 0.404, "150 K": 0.549, "200 K": 0.654, "250 K": 0.732, "300 K": 0.792, "400 K": 0.879, "500 K": 0.938, "600 K": 0.978}, "notes_on_the_results": {"cautions": ["In cell 5, some interpolated modes away from Γ are imaginary, and are left out."]}}, "minimum_thermal_conductivity": {"method": "Cahill and Pohl's formula, for comparison, with the speeds of sound from Voigt's averages of VASP's r²SCAN+rVV10 elastic constants. For those a learned potential proposed how the ions follow a strain.", "known_error": "For about 75 oxides and nitrides, the value at 300 K was a median 1.0 times the measured one, and 0.7 to 1.6 for eight in ten. Such cells' Young's moduli average about a fifth under the measured ones, so the speeds are probably a tenth low.", "longitudinal_and_transverse_speeds_km_per_s": [5.05, 3.0], "at_300_k_w_per_m_k": 0.94, "at_high_temperature_w_per_m_k": 1.0}, "thermodynamics": {"method": "Our harmonic sums over the same r²SCAN+rVV10 modes of our DFT code, at constant volume.", "known_error": "They weren't checked against measurements. They leave out anharmonicity, expansion, the glass transition and the configurational entropy.", "heat_capacity_j_per_g_k": {"100 K": 0.289, "150 K": 0.438, "200 K": 0.567, "250 K": 0.679, "300 K": 0.777, "400 K": 0.931, "500 K": 1.04, "600 K": 1.12}, "vibrational_entropy_at_300_k_j_per_k_and_mole_of_atoms": 13.9, "zero_point_energy_mev_per_atom": 114.0}, "vibrations": {"method": "Our sums over the same harmonic r²SCAN+rVV10 modes and Allen–Feldman diffusivities of our DFT code, with the cells pooled. A participation ratio is 1 where all atoms share a mode's energy equally.", "known_error": "They weren't checked against measurements. In four cells of various glasses, VASP's wavenumbers agreed within about 5 cm⁻¹ (root mean square). So small a cell describes the lowest band poorly, and overstates a localised mode's participation ratio.", "columns": ["per cent of the modes", "their mean diffusivity in mm²/s", "per cent of the conductivity at 300 K", "their mean participation ratio at Γ", "per cent of the infrared intensity at Γ, by the Born charges of every cell"], "by_wavenumber_per_cm": {"0 to 100": [7.5, 0.801, 21.9, 0.44, 0.0], "100 to 200": [10.7, 0.689, 25.9, 0.44, 0.1], "200 to 300": [9.7, 0.553, 17.6, 0.44, 0.4], "300 to 400": [10.9, 0.45, 14.4, 0.45, 2.2], "400 to 500": [10.2, 0.32, 8.4, 0.42, 6.2], "500 to 600": [5.7, 0.251, 3.1, 0.36, 3.2], "600 to 700": [7.5, 0.268, 3.4, 0.23, 3.4], "700 to 800": [5.4, 0.322, 2.4, 0.31, 2.6], "800 to 900": [5.1, 0.166, 0.9, 0.22, 3.5], "900 to 1000": [4.9, 0.103, 0.4, 0.17, 7.0], "1000 to 1100": [5.8, 0.143, 0.5, 0.14, 21.8], "1100 to 1200": [6.2, 0.203, 0.6, 0.18, 15.0], "1200 to 1300": [2.3, 0.132, 0.1, 0.09, 9.0], "1300 to 1400": [4.6, 0.275, 0.3, 0.13, 16.9], "1400 to 1500": [3.2, 0.325, 0.2, 0.13, 8.3], "1500 to 1600": [0.2, 0.117, 0.0, 0.04, 0.2], "2000 to 2100": [0.1, 0.005, 0.0, 0.02, 0.1]}}, "dielectric_response": {"method": "Perturbation theory in r²SCAN+rVV10 by our DFT code, on a shifted 2×2×2 mesh, with the ions' part from the harmonic modes at Γ. One soft mode can dominate that part in a cell, so these are medians over every cell.", "known_error": "These weren't themselves checked against measurements. In 356 oxide cells both constants were a median 2% above those of a method in VASP, whose static constant erred by about 25% against measured oxides. That one was 1.6 to 1.8 times too high for five of nine films with much La or Zr, and only 0.4 to 0.6 of the four highest measured constants, those of Nb₂O₅, SrTa₂O₆, LaLuO₃ and a bismuth borate.", "electronic_dielectric_constant": 2.13, "static_dielectric_constant": 3.59, "mean_born_charges_e": {"B": 2.25, "O": -1.57, "Si": 3.21}}, "notes_on_the_results": {"caution": ["In these cells, as last relaxed in r²SCAN+rVV10 by our DFT code, boron has only two neighbours within 2 Å at 1 of 84 sites. The learned potential's fast quench often leaves such atoms, which a real glass needn't have. In r²SCAN+rVV10, cells with them typically have a harmonic mode at 1,800 to 2,100 cm⁻¹, which cells without them lack."]}, "run_times": ["r²SCAN+rVV10 relaxation, perturbation theory with a field and Allen–Feldman sums in our DFT code, 6 runs (101 to 104 atoms): 432 to 499 s each on 16 vCPUs (AMD EPYC)."]}